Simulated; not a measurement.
{"formula": "Hf4ZrZn5", "space_group": "P4/mmm", "property": "relaxed structure and formation energy", "method": {"name": "r²SCAN", "program": "dft", "known_error": "On alloys and other crystals with few anions or none in our tests, it missed measured formation enthalpies by 0.05 eV per atom and volumes by 1.5% on average. Its competing phases and elements may have used any of our builds. Put on one zero, their energies agreed within 0.13 meV per atom in nine of ten, but about one magnetic run in fifty ended in another state."}, "notes": ["A learned potential took the relaxation's first steps, and DFT finished it. No distortion of lower symmetry was looked for, except any that an order of spins or orbitals brings, so the crystal may be unstable against one.", "The values with spin–orbit coupling rest on a further run, with no atom moved. All the others leave it out.", "The hull is built from a list of measured and predicted phases of these elements, in the same method. Most of those were relaxed by a learned potential and then loosely by DFT, which in a few left the potential's cell as it was.", "In our tests the cohesive energies of 22 transition metals missed by 0.4 eV per atom on average, and a compound carries its elements' errors in proportion.", "The states at the Fermi level are averaged over about 0.1 eV.", "A label such as Hf1 counts that element's sites, in the structure's order.", "The formation energy is relative to hcp Hf, ω-Zr (lower in r²SCAN than its usual form) and hcp Zn.", "Our list of phases has no other structure of this formula, so none was compared."], "values": {"formation_energy_eV_per_atom": -0.253, "energy_above_hull_meV_per_atom": 18, "cohesive_energy_eV_per_atom": 4.1, "band_gap_eV": 0.0, "states_at_fermi_level_per_eV_per_atom": 0.21, "unenhanced_sommerfeld_coefficient_mJ_per_K2_per_mol_of_atoms": 0.49, "density_g_per_cm3": 10.58, "volume_Å3_per_atom": 17.77, "magnetic_order": "none", "formation_energy_with_spin_orbit_eV_per_atom": -0.255, "band_gap_with_spin_orbit_eV": 0.0, "states_at_fermi_level_with_spin_orbit_per_eV_per_atom": 0.21, "dimensions_of_bonding": 3, "is_polar": false, "nearest_neighbours_Å": {"Hf–Zn": 2.83, "Zr–Zn": 2.88}, "neighbours": {"Hf1": "8 Zn (4 at 2.83 and 4 at 2.84 Å), 5 Hf (1 at 3.27 and 4 at 3.29 Å) and 1 Zr at 3.32 Å", "Hf2": "8 Zn at 2.84 Å and 6 Hf (2 at 3.27 and 4 at 3.29 Å)", "Zr": "8 Zn at 2.88 Å, 4 Zr at 3.29 Å and 2 Hf at 3.32 Å", "Zn1": "8 Hf at 2.84 Å and 6 Zn (2 at 3.27 and 4 at 3.29 Å)", "Zn2": "4 Hf at 2.83 Å, 4 Zr at 2.88 Å and 5 Zn (1 at 3.25 and 4 at 3.29 Å)", "Zn3": "8 Hf at 2.84 Å and 6 Zn (1 at 3.25, 1 at 3.27 and 4 at 3.29 Å)"}, "lowest_mixture_of_other_formulas": [{"formula": "Hf2Zn", "space_group": "I4/mmm", "share_of_atoms": 0.375, "formation_energy_eV_per_atom": -0.202, "structure_is_from": "the Materials Project"}, {"formula": "Hf6Zn7", "space_group": "R-3m", "share_of_atoms": 0.325, "formation_energy_eV_per_atom": -0.256, "structure_is_from": "OQMD"}, {"formula": "ZrZn2", "space_group": "Fd-3m", "share_of_atoms": 0.3, "formation_energy_eV_per_atom": -0.374, "structure_is_from": "the Materials Project"}], "energy_above_that_mixture_meV_per_atom": 18}, "structure": {"cell": {"a": 3.288, "c": 16.442}, "sites": [["Hf", "2g", 0, 0, 0.2017], ["Hf", "2g", 0, 0, 0.4007], ["Zr", "1a", 0, 0, 0], ["Zn", "1d", 0.5, 0.5, 0.5], ["Zn", "2h", 0.5, 0.5, 0.1037], ["Zn", "2h", 0.5, 0.5, 0.3012]], "relaxed_in": "r²SCAN", "before_relaxation": {"source": "a calculated one from the Alexandria database", "space_group": "P4/mmm", "cell": {"a": 3.305, "c": 16.601}, "sites": [["Hf", "2g", 0, 0, 0.2015], ["Hf", "2g", 0, 0, 0.4006], ["Zr", "1a", 0, 0, 0], ["Zn", "1d", 0.5, 0.5, 0.5], ["Zn", "2h", 0.5, 0.5, 0.1033], ["Zn", "2h", 0.5, 0.5, 0.301]]}}, "notes_on_the_results": {"notes": ["The relaxed crystal is itself among the listed phases, one from Alexandria.", "No lower state came from starting with parallel spins.", "Its electrons could fill whole bands, but these overlap the next by at least 0.83 eV."]}, "run_times": {"relaxation_and_ground_state": ["The learned potential PET-MAD, first guess at the structure, which DFT may not use (10 atoms): 12 s on 4 vCPUs (AMD EPYC).", "r²SCAN single point, 5 runs (10 atoms): from 13 s (256 k-points, light settings) to 31 s (50 k-points, spin-polarised) on 4 vCPUs (AMD EPYC), summing to 1.7 min.", "r²SCAN relaxation, 2 runs (10 atoms, 4 steps): 11 s (256 k-points) and 12 s (484 k-points) on 16 vCPUs (AMD EPYC).", "r²SCAN single point with band energies (10 atoms, 288 k-points, bands at 141 k-points): 13 s on 16 vCPUs (AMD EPYC).", "r²SCAN single point with density of states (10 atoms, 98 k-points, 784-point k-mesh for the density of states): 14 s on 4 vCPUs (AMD EPYC).", "r²SCAN+SOC single point with density of states (10 atoms, 98 k-points, 784-point k-mesh for the density of states): 24 s on 16 vCPUs (AMD EPYC).", "Together these used 25 vCPU-minutes."]}}